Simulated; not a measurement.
{"formula": "Cu3AuZn6", "space_group": "P2_1/m", "property": "plasma frequency and Fermi velocity", "method": {"name": "r²SCAN", "program": "The DFT code and BoltzTraP2 26.3.1", "known_error": "In our tests on 28 metals, its plasma frequencies missed the measured ones by 13% in the median and were mostly too high, most of all in the magnets Fe and FeSn, at 1.7 and 2.6 times the measured."}, "notes": ["BoltzTraP2 interpolated the bands from 12173 irreducible k-points. The sums over the Fermi surface are at 300 K, without spin–orbit coupling. The plasma frequency is Drude's, unscreened. All electrons are taken to have one mean free path λ, which isn't calculated. Correlations that make electrons heavier are left out."], "structure": {"cell": {"a": 7.146, "b": 4.272, "c": 9.352, "beta": 109.56}, "sites": [["Cu", "2e", 0.1031, 0.25, 0.2278], ["Cu", "2e", 0.2964, 0.25, 0.0314], ["Cu", "2e", 0.6987, 0.25, 0.6419], ["Au", "2e", 0.88, 0.25, 0.4224], ["Zn", "2e", 0.0852, 0.25, 0.7414], ["Zn", "2e", 0.3099, 0.25, 0.5215], ["Zn", "2e", 0.4827, 0.25, 0.3219], ["Zn", "2e", 0.5008, 0.25, 0.8355], ["Zn", "2e", 0.6945, 0.25, 0.1245], ["Zn", "2e", 0.8975, 0.25, 0.9351]], "relaxed_in": "r²SCAN", "starting_structure": "a calculated one from the Alexandria database"}, "values": {"plasma_frequency_eV": 7.58, "rms_fermi_velocity_1e5_m_per_s": 10.9, "resistivity_times_mean_free_path_1e-16_ohm_m2": 9.78, "lowest_plasma_frequency_eV": 6.8, "highest_plasma_frequency_eV": 8.39, "resistivity_times_mean_free_path_along_best_axis_1e-16_ohm_m2": 8.12, "resistivity_times_mean_free_path_along_worst_axis_1e-16_ohm_m2": 11.6}, "ground_state": {"method": "r²SCAN", "program": "dft", "energy_above_hull_meV_per_atom": 36, "magnetic_order": "none"}, "notes_on_the_results": {"notes": ["The plasma frequency is 8.39 eV along b, 7.45 at 19° from [101] and 6.80 at 3° from [10−1], with a root mean square of 7.58. On their own k-mesh, these sums have 0.25 states per eV and atom at the Fermi level.", "The resistivity times λ is 8.12 × 10⁻¹⁶ Ω m² along b, 10.3 at 15° from [101] and 11.6 along [10−1], with a harmonic mean of 9.78."]}, "run_times": {"this_property": ["r²SCAN single point with band energies, 33 runs (20 atoms, 168 k-points): from 45 s (bands at 84 k-points) to 3.8 min (bands at 738 k-points) on 16 vCPUs, summing to 52 min.", "BoltzTraP2, band interpolation and Boltzmann transport, 4 runs (20 atoms): from 19 s (9 bands, 84 irreducible k-points) to 32 s (10 bands, 1,562 irreducible k-points) on 4 vCPUs (AMD EPYC), summing to 94 s.", "BoltzTraP2, band interpolation and Boltzmann transport, 2 runs (20 atoms, 10 bands): 60 s (4,425 irreducible k-points) and 7.6 min (12,173 irreducible k-points) on 32 vCPUs.", "Together these used 18 vCPU-hours."]}}